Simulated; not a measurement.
{"formula": "Ti6AgBi", "space_group": "Amm2", "property": "Bader charges", "method": {"name": "r²SCAN, with Bader's analysis of the density", "program": "our DFT code", "known_error": "In our tests on over 100 crystals, our DFT code's and VASP's mean charges of an element differed by 0.01 e in the median, and by about 0.3 e at most, in perchlorates, where our DFT code's match a calculation with all the electrons."}, "notes": ["Sites are numbered by element in the order of the structure's list, and are given only where an element's atoms differ by 0.05 e or more.", "A Bader charge is not an oxidation state: in a salt it's usually smaller, and in an alloy it also counts how the atoms share the space.", "Our own script averages the atoms' charges, and gives any maximum of the density on a bond between two like atoms of a non-metal or metalloid to those atoms.", "Electrons between the atoms, as in an electride, count as an atom's unless the density has a maximum there.", "The values leave out spin–orbit coupling.", "The remaining notes are on the crystal's structure and ground state.", "r²SCAN can give a metal moments that are too large, or that the real one lacks, and can choose the wrong order."], "structure": {"cell": {"a": 4.767, "b": 6.198, "c": 9.823}, "sites": [["Ti", "2a", 0, 0, 0], ["Ti", "2b", 0.5, 0, 0.2669], ["Ti", "4d", 0, 0.2427, 0.7313], ["Ti", "4e", 0.5, 0.2273, 0.5462], ["Ag", "2a", 0, 0, 0.4696], ["Bi", "2b", 0.5, 0, 0.8073]], "relaxed_in": "r²SCAN", "starting_structure": "a calculated one from the Alexandria database"}, "values": {"mean_charges_e": {"Ti": 0.57, "Ag": -1.81, "Bi": -1.62}, "charges_of_unlike_sites_e": {"Ti1": 0.59, "Ti2": 0.5, "Ti3": 0.6, "Ti4": 0.57}, "mean_basin_volumes_Å3": {"Ti": 14.9, "Ag": 26.2, "Bi": 29.7}}, "ground_state": {"method": "r²SCAN", "program": "our DFT code", "energy_above_hull_meV_per_atom": 56, "magnetic_order": "antiferromagnetic"}, "notes_on_the_results": {"notes": ["The remaining notes are on the crystal's structure and ground state.", "Against the structure on which the magnetic orders were first compared, the lowest one's relaxation shifts atoms by up to 0.11 Å."]}, "run_times": {"this_property": ["Our DFT code, r²SCAN single point with Bader charges (16 atoms, 320 k-points, spin-polarised): 78 s on 16 vCPUs (AMD EPYC)."]}}